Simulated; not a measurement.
{"subject": "Diffusion of Cl in place of Ru, with one Ru vacancy, along the coincidence interface of RuAl(110) with O-terminated α-quartz SiO2(0001)", "series": ["Vacancies, alone or with a guest, diffusing along the coincidence interface of RuAl(110) with O-terminated α-quartz SiO2(0001), in which the moving element changes", "Diffusion of Cl in place of Ru, with one Ru vacancy, along interfaces of RuAl (CsCl type), in which the liner or cap changes"], "method": "Plane-wave PAW r²SCAN, at a cutoff of 540 eV, with no spin–orbit coupling, zero-point energy, tunnelling or entropy. The periodic cell has 234 sites and one defect, 8.4 Å from its images. Its size is fixed, as are the atoms at its second interface, 13.8 Å away through the RuAl and 10.7 Å on the other side. The perfect crystal's cell has 128 sites, and meshes that are about as dense. The perfect crystal's lowest form was also relaxed in r²SCAN in a cell of 432 sites. That changes its lowest energy by -0.16 eV in r²SCAN, and the segregation energies count from there. PBEsol and RPBE take r²SCAN's change. The perfect crystal's barriers are still the smaller cell's. A learned potential proposed the defect's forms and the hops between them, some of several atoms at once, from 4.5 Å into the RuAl, where heights are negative, to 1.0 Å beyond the interface. The guest wasn't tried on the sites of the SiO2 or inside that, where it may lie lower. An optimiser of ours then relaxed on r²SCAN's forces the forms that might be lowest, and the forms and saddles of the lowest routes, aiming at 0.03 eV/Å, on 3 k-points and with a Gaussian smearing of 0.25 eV. Those runs had no spin. It passed by those of the host's hops that the potential, corrected by the case's DFT results, put about 0.3 eV or more under their route's top. For some lesser hop it found only a path that stays under the route's top, and no saddle. Hops in which atoms pass from site to site in a ring round the cell, or that take an antisite about half its width from the rest of the defect, were left out. Each relaxed hop was traced from end to end, in steps that move no atom by more than about 1 Å, so a short one may have no points but its ends and its top. No frequencies were calculated. Each energy is a single point on 19 k-points, with a search for lower electronic states, extrapolated from a smearing of 0.15 eV. There the program solves a few k-points and interpolates to the rest, and the search's trials take a coarser mesh. The other methods are such single points on r²SCAN's deciding structures, on 19 k-points, scaled to their own volume of RuAl: PBEsol (510 eV, lengths × 0.9975) and RPBE (510 eV, lengths × 1.0131). Lengths, charges and moments are r²SCAN's. A route is a chain of hops that carries Cl on without end, at least partly along the named direction, and its migration barrier is its highest point over that defect's lowest form. A guest and its vacancy or extra atom travel together, within about half the cell's width, so routes on which they part are left out. Of the host's atoms only Ru was sent from site to site, so forms and routes with antisites weren't sought, though any that turned up count. They could raise or lower the barrier. Each migration barrier counts from the lowest state in its own cell, so where the interface binds the mover it can have a higher one than the crystal and still carry more.", "known_errors": "In random cases without a gap, a second search, twice as hard and on another potential, changed the easiest direction's value by 0.03 eV on average (2% of the mean value), and by over 0.1 eV in 4 of 32, and the other direction's by 0.02 eV on average (1% of the mean value), and by over 0.1 eV in 3 of 32. In tests, mostly of metals' grain boundaries, a new search in a cell of about twice the area changed the easiest direction's value by 0.15 eV on average (8% of the mean value), and by over 0.1 eV in 7 of 12, and the other direction's by 0.13 eV on average (6% of the mean value), and by over 0.1 eV in 3 of 11. One ordered boundary or interface at 0 K isn't a real one, which is more disordered and has many routes. ", "lab_check": "This sort missed its lab check, of activation energies along wires' interfaces. Differences between liners or caps were off by 0.39 eV, or 128% of their measured size. Real liners and caps are often amorphous, and ours are crystals.", "clean_interface": {"method": "r²SCAN", "surface_cells_of_wire_and_partner": [10, 6], "angle_between_their_shortest_lattice_vectors_deg": 0.0, "wire_strain_percent": 0, "partner_principal_strains_percent": [1.1, -1.0], "wire_thickness_A": 13.8, "partner_thickness_A": 10.7, "wire_atoms_in_a_full_layer": 20, "wire_atoms_added_at_the_interface": 12, "wires_outer_layers": [{"atoms": 12, "spacing_from_the_partners_first_layer_A": 1.12}], "pairs_across_the_interface": {"Al-O": {"shortest_A": 1.73, "within_2.24_A": {"pairs_per_nm2": 15.1, "mean_A": 1.89}}, "Al-Si": {"shortest_A": 2.64, "within_2.78_A": {"pairs_per_nm2": 0.8, "mean_A": 2.64}}, "Ru-O": {"shortest_A": 2.17, "within_2.54_A": {"pairs_per_nm2": 1.6, "mean_A": 2.18}}, "Ru-Si": {"shortest_A": 3.04, "within_3.08_A": {"pairs_per_nm2": 0.8, "mean_A": 3.04}}}, "work_of_separation_J_m2": 6.27, "parted_face": "The faces keep the interface's own arrangement or number of atoms, so they aren't both perfect.", "work_of_adhesion_against_a_perfect_face_J_m2": 5.44, "work_of_parting_one_layer_within_the_wire_J_m2": 3.55, "bonds_that_the_partners_bare_face_formed_A": {"O-O": [1.61, 1.61, 1.61, 1.61, 1.61, 1.62]}, "partner": "Every layer of it has distorted, by 0.17 to 1.03 Å.", "doubts": ["Some of these results are doubtful; see the notes after them."], "found_by": "learned potentials' searches over translations and the number of the wire's formula units, with the lowest forms relaxed in r²SCAN. The orientation and termination were chosen, and the interface was kept sharp.", "antisites": "The clean interface already has Ru on sites of the crystal's Al (2.4 to 2.6 Å from the plane). Sites here are named by their atoms in the clean cell. So a guest or vacancy in such an atom's place is really on the other sublattice, and its binding includes that antisite's removal, while the other element in its place restores the crystal's order.", "notes_on_the_results": {"doubts": ["It has an electronic state 0.10 eV a cell below the one in which it was relaxed."]}}, "doubts": ["Some of these results are doubtful; see the notes after them."], "in_the_perfect_crystal": [{"defect": "Cl in place of Ru, with one Ru vacancy", "searched": {"PET-MAD": {"starts": 20, "forms": 4, "paths": 19}, "r²SCAN": {"forms": 3, "paths": 2, "further_tops_looked_at": 2}}, "forms": [{"form": "A", "Cl": {"neighbours_A": {"Al": [2.37, 2.54, 2.73, 2.73, 2.88, 2.89, 3.05], "Ru": [2.57, 2.59]}, "next_atom_beyond_those_A": 3.19, "Voronoi_volume_A3": 15.6, "from_the_nearest_Ru_site_A": 0.54, "Bader_charge_e": -0.94, "moment_muB": 0.02}, "emptiest_Ru_site_before_it_was_emptied": {"neighbours_A": {"Al": [2.58, 2.58, 2.58, 2.58, 2.58, 2.58, 2.58, 2.58], "Ru": [2.98, 2.98, 2.98, 2.98, 2.98, 2.98]}, "next_atom_beyond_those_A": 4.22, "Voronoi_volume_A3": 13.3}, "nearest_atom_to_that_site_now_A": 2.58, "Cl_to_that_A": 2.86, "over_the_lowest_form_eV": {"r²SCAN": 0.0}}, {"form": "B", "Cl": {"neighbours_A": {"Al": [2.42, 2.47, 2.78, 2.79, 2.83, 2.83], "Ru": [2.56, 2.57, 2.98]}, "next_atom_beyond_those_A": 3.1, "Voronoi_volume_A3": 15.0, "from_the_nearest_Ru_site_A": 0.54, "Bader_charge_e": -0.9}, "emptiest_Ru_site_before_it_was_emptied": {"neighbours_A": {"Al": [2.58, 2.58, 2.58, 2.58, 2.58, 2.58, 2.58, 2.58], "Ru": [2.98, 2.98, 2.98, 2.98, 2.98, 2.98]}, "next_atom_beyond_those_A": 4.22, "Voronoi_volume_A3": 13.3}, "nearest_atom_to_that_site_now_A": 2.5, "Cl_to_that_A": 4.76, "over_the_lowest_form_eV": {"r²SCAN": 0.45}}], "main_hops": [{"hop": 1, "between_forms": ["A", "A"], "atoms_that_move_A": [["Cl", 2.64]], "Cl_at_the_top": {"neighbours_A": {"Al": [2.37, 2.38, 2.38, 2.38]}, "next_atom_beyond_those_A": 3.34, "Voronoi_volume_A3": 18.3, "Bader_charge_e": -1.06}, "top_over_its_two_ends_eV": {"r²SCAN": [0.54, 0.54]}, "top_over_the_lowest_form_eV": {"r²SCAN": 0.54}}, {"hop": 2, "between_forms": ["A", "B"], "atoms_that_move_A": [["Ru", 2.96]], "Ru_at_the_top": {"neighbours_A": {"Al": [2.36, 2.36, 2.39, 2.41]}, "next_atom_beyond_those_A": 3.22, "Voronoi_volume_A3": 17.9, "Bader_charge_e": -1.67}, "top_over_its_two_ends_eV": {"r²SCAN": [2.29, 1.84]}, "top_over_the_lowest_form_eV": {"r²SCAN": 2.29}}], "lowest_route_in_any_direction": {"hops_in_a_repeat": 6, "repeat_A": 2.98, "highest_hop": 2, "migration_barrier_eV": {"r²SCAN": 2.29, "PBEsol": 2.36, "RPBE": 2.15}}}], "at_the_interface": [{"defect": "Cl in place of Ru, with one Ru vacancy", "searched": {"PET-MAD": {"starts": 210, "forms": 258, "paths": 541}, "r²SCAN": {"forms": 26, "paths": 21, "further_tops_looked_at": 44}}, "forms": [{"form": "A", "Cl": {"height_A": -0.01, "neighbours_A": {"Al": [2.28, 2.51], "Ru": [2.54]}, "next_atom_beyond_those_A": 2.84, "Voronoi_volume_A3": 20.3, "from_the_nearest_Ru_site_A": 1.58, "Bader_charge_e": -0.83, "moment_muB": -0.01}, "emptiest_Ru_site_before_it_was_emptied": {"height_A": -0.78, "neighbours_A": {"O": [2.19], "Ru": [2.45, 2.63, 2.88], "Al": [2.49, 2.5, 2.59, 2.71, 2.84]}, "next_atom_beyond_those_A": 3.17, "Voronoi_volume_A3": 14.9}, "nearest_atom_to_that_site_now_A": 1.69, "Cl_to_that_A": 3.96, "over_the_lowest_form_eV": {"r²SCAN": 0.0}}, {"form": "B", "Cl": {"height_A": -0.01, "neighbours_A": {"Al": [2.28, 2.5], "Ru": [2.54]}, "next_atom_beyond_those_A": 2.83, "Voronoi_volume_A3": 20.3, "from_the_nearest_Ru_site_A": 1.58, "Bader_charge_e": -0.83, "moment_muB": -0.01}, "emptiest_Ru_site_before_it_was_emptied": {"height_A": -0.78, "neighbours_A": {"O": [2.19], "Ru": [2.45, 2.63, 2.88], "Al": [2.49, 2.5, 2.59, 2.71, 2.84]}, "next_atom_beyond_those_A": 3.17, "Voronoi_volume_A3": 14.9}, "nearest_atom_to_that_site_now_A": 1.69, "Cl_to_that_A": 3.95, "over_the_lowest_form_eV": {"r²SCAN": 0.06}}, {"form": "C", "Cl": {"height_A": -0.14, "neighbours_A": {"Al": [2.19, 2.49]}, "next_atom_beyond_those_A": 2.86, "Voronoi_volume_A3": 21.1, "from_the_nearest_Ru_site_A": 1.28, "Bader_charge_e": -0.91, "moment_muB": 0.0}, "emptiest_Ru_site_before_it_was_emptied": {"height_A": -2.4, "neighbours_A": {"Ru": [2.43, 2.5, 2.57, 2.82, 2.96, 2.98, 3.04, 3.16], "Al": [2.64, 2.71, 2.72, 2.76, 2.78]}, "next_atom_beyond_those_A": 3.96, "Voronoi_volume_A3": 14.3}, "nearest_atom_to_that_site_now_A": 2.37, "Cl_to_that_A": 2.37, "over_the_lowest_form_eV": {"r²SCAN": 2.51}}, {"form": "D", "Cl": {"height_A": -0.16, "neighbours_A": {"Al": [2.31, 2.44], "Ru": [2.65], "O": [2.89]}, "next_atom_beyond_those_A": 3.0, "Voronoi_volume_A3": 20.4, "from_the_nearest_Ru_site_A": 0.99, "Bader_charge_e": -0.85, "moment_muB": 0.0}, "emptiest_Ru_site_before_it_was_emptied": {"height_A": -2.4, "neighbours_A": {"Ru": [2.46, 2.48, 2.49, 2.55, 2.56, 2.76, 2.78, 2.82], "Al": [2.75, 2.96, 3.1, 3.19]}, "next_atom_beyond_those_A": 3.55, "Voronoi_volume_A3": 14.6}, "nearest_atom_to_that_site_now_A": 2.41, "Cl_to_that_A": 2.5, "over_the_lowest_form_eV": {"r²SCAN": 2.88}}], "main_hops": [{"hop": 1, "between_forms": ["D", "C"], "atoms_that_move_A": [["Ru", 2.67], ["Cl", 1.28]], "Cl_at_the_top": {"height_A": -0.09, "neighbours_A": {"Al": [2.2, 2.64], "Ru": [2.57], "O": [2.82], "Si": [2.96]}, "next_atom_beyond_those_A": 3.0, "Voronoi_volume_A3": 20.2, "Bader_charge_e": -0.86, "moment_muB": 0.01}, "top_over_its_two_ends_eV": {"r²SCAN": [0.79, 1.16]}, "top_over_the_lowest_form_eV": {"r²SCAN": 3.67}}, {"hop": 2, "between_forms": ["one that isn't listed", "D"], "atoms_that_move_A": [["Ru", 2.44], ["Cl", 1.48]], "Cl_at_the_top": {"height_A": -0.14, "neighbours_A": {"Al": [2.27, 2.57], "Ru": [2.53]}, "next_atom_beyond_those_A": 2.86, "Voronoi_volume_A3": 21.0, "Bader_charge_e": -0.84, "moment_muB": 0.0}, "top_over_the_lowest_form_eV": {"r²SCAN": 3.68}}], "lowest_route_along_[001]": "None was finished.", "lowest_route_along_[1-10]": {"hops_in_a_repeat": 14, "repeat_A": {"[001]": 0.0, "[1-10]": 8.44}, "highest_hop": 2, "migration_barrier_eV": {"r²SCAN": 3.68, "PBEsol": 3.86, "RPBE": 3.61}}}], "result": {"in the perfect crystal": {"migration_barrier_eV": {"r²SCAN": 2.29, "PBEsol": 2.36, "RPBE": 2.15}}, "along [1-10]": {"migration_barrier_eV": {"r²SCAN": 3.68, "PBEsol": 3.86, "RPBE": 3.61}}, "segregation_energy_eV_negative_if_bound": {"r²SCAN": -7.4, "PBEsol": -6.95, "RPBE": -6.98}, "easiest_top_over_the_lowest_state_in_the_perfect_crystal_eV": {"r²SCAN": -3.72, "PBEsol": -3.09, "RPBE": -3.37}, "with_the_segregation_energy_counted": {"about": "That difference plus the segregation energy is the change in the activation energy of the flux that this defect carries, while it's dilute and in equilibrium with the perfect crystal. A strongly bound one soon fills its sites, and then gains less. Another defect may carry more.", "easiest_direction_less_the_perfect_crystal_eV": {"r²SCAN": -6.01, "PBEsol": -5.45, "RPBE": -5.52}, "agreement": "The methods agree on the sign. In r²SCAN, PBEsol and RPBE that flux has a lower activation energy along the interface. They span 0.56 eV, or 9% of the largest."}, "log10_rates": {"about": "The common logarithm of (kT/h) exp(−E/kT), per second, with that migration barrier as E. The prefactor is assumed, and entropies and correlation are left out, so it may be off by a few powers of ten. It's for a defect that is already there.", "at_100_C": {"easiest direction": {"r²SCAN": -36.8, "PBEsol": -39.2, "RPBE": -35.9, "spread": 3.3}, "perfect crystal": {"r²SCAN": -18.0, "PBEsol": -19.0, "RPBE": -16.1, "spread": 2.9}}, "at_400_C": {"easiest direction": {"r²SCAN": -14.4, "PBEsol": -15.8, "RPBE": -13.9, "spread": 1.9}, "perfect crystal": {"r²SCAN": -4.0, "PBEsol": -4.5, "RPBE": -2.9, "spread": 1.6}}}}, "structures": {"of": "Cl in place of Ru, with one Ru vacancy, at the interface, relaxed in r²SCAN", "cell_A": [[0.0, 8.4365, 0.0], [-14.9137, 0.0, 0.0], [-0.4803, -0.4658, 24.4985]], "interface_at_z_A": 12.25, "symbols": "Al Al Al Al Al Al Al Al Al Al Si Si Si Si Si Si O O O O O O O O O O O O Ru Ru Ru Ru Ru Ru Ru Ru Ru Ru Al Al Al Al Al Al Al Al Al Al Al Al Al Al Al Al Al Al Al Al Al Al Al Al Al Al Al Al Al Al Al Al Al Al Al Al Al Al Al Al Al Al Al Al Al Al Al Al Al Al O O O O O O O O O O O O Si Si Si Si Si Si O O O O O O O O O O O O Si Si Si Si Si Si O O O O O O O O O O O O Si Si Si Si Si Si O O O O O O O O O O O O Si Si Si Si Si Si O O O O O O O O O O O O Al Al Al Al Al Al Ru Ru Ru Ru Ru Ru Ru Ru Ru Ru Ru Ru Ru Ru Ru Ru Ru Ru Ru Ru Ru Ru Ru Ru Ru Ru Ru Ru Ru Ru Ru Ru Ru Ru Ru Ru Ru Ru Ru Ru Ru Ru Ru Ru Ru Ru Ru Ru Ru Ru Ru Ru Ru Ru Cl", "lowest_form_A": [[3.82, -7.45, 23.64], [3.66, -2.78, 23.63], [6.61, -6.88, 23.72], [6.68, -3.21, 23.64], [9.74, -7.26, 23.38], [9.58, -2.79, 23.76], [12.68, -7.21, 23.81], [12.56, -3.02, 23.34], [0.52, -7.18, 23.4], [0.78, -3.08, 23.68], [0.29, -2.57, 21.15], [5.18, -2.75, 21.06], [10.23, -2.83, 21.06], [2.67, -6.99, 21.08], [7.71, -7.05, 21.05], [12.63, -6.87, 21.21], [1.59, -2.43, 22.08], [6.38, -2.33, 22.07], [11.56, -2.48, 21.91], [3.97, -6.7, 22.0], [8.97, -6.5, 21.9], [13.91, -6.81, 22.22], [4.13, -3.53, 22.04], [9.16, -3.43, 22.13], [14.15, -3.05, 22.34], [6.81, -7.83, 22.19], [11.47, -7.27, 22.32], [1.57, -7.72, 22.04], [2.06, -0.82, 23.58], [2.19, -5.2, 23.88], [5.43, -0.89, 23.56], [4.87, -5.05, 23.5], [8.08, -0.75, 23.67], [8.36, -5.07, 23.51], [11.22, -0.86, 23.61], [11.17, -5.09, 23.8], [14.09, -0.95, 23.8], [14.11, -5.05, 23.71], [4.28, -4.54, 1.3], [4.18, -0.38, 1.15], [7.15, -4.58, 1.16], [7.14, -0.35, 1.25], [10.08, -4.55, 1.24], [10.16, -0.37, 1.19], [13.18, -4.6, 1.29], [13.06, -0.31, 1.28], [1.1, -4.52, 1.32], [1.27, -0.36, 1.26], [4.2, -2.46, 3.32], [4.17, -6.66, 3.31], [7.14, -2.44, 3.31], [7.19, -6.69, 3.28], [10.17, -2.46, 3.28], [10.12, -6.66, 3.31], [13.12, -2.45, 3.32], [13.14, -6.68, 3.31], [1.2, -2.44, 3.32], [1.22, -6.67, 3.32], [4.24, -0.34, 5.41], [4.14, -4.56, 5.36], [7.16, -0.34, 5.39], [7.24, -4.55, 5.37], [10.16, -0.32, 5.44], [10.15, -4.54, 5.37], [13.15, -0.32, 5.38], [13.12, -4.54, 5.44], [1.17, -0.34, 5.39], [1.22, -4.54, 5.42], [4.15, -6.66, 7.52], [4.22, -2.42, 7.55], [7.23, -6.66, 7.52], [7.19, -2.39, 7.51], [10.19, -6.63, 7.54], [10.17, -2.38, 7.52], [13.12, -6.6, 7.52], [13.15, -2.42, 7.56], [1.22, -6.6, 7.58], [1.19, -2.45, 7.54], [4.89, -7.25, 11.84], [4.17, -1.74, 11.6], [7.23, -5.84, 11.51], [10.16, -1.74, 11.51], [10.17, -4.51, 9.67], [10.21, -0.19, 9.41], [13.11, -4.46, 9.46], [13.17, -0.32, 9.7], [1.13, -4.52, 9.66], [7.3, -0.22, 9.72], [1.24, -3.82, 12.89], [7.35, -4.3, 12.65], [12.58, -4.47, 12.65], [4.69, -8.71, 12.85], [9.9, -8.71, 12.62], [0.36, -0.31, 12.87], [2.92, -1.89, 12.98], [7.83, -1.74, 13.24], [13.09, -1.81, 13.16], [5.95, -6.24, 12.96], [10.38, -5.94, 13.13], [-0.09, -6.06, 12.99], [3.65, -0.84, 14.0], [8.84, -0.67, 13.85], [14.05, -0.74, 13.86], [6.44, -4.94, 13.85], [11.4, -4.88, 13.76], [0.73, -4.93, 13.91], [-0.18, -4.11, 14.98], [5.31, -3.94, 14.42], [10.61, -3.56, 14.29], [2.68, -8.2, 14.64], [8.06, -7.81, 14.4], [13.12, -7.93, 14.37], [4.56, -1.53, 15.13], [9.74, -1.24, 15.07], [-0.16, -1.4, 15.17], [7.36, -5.4, 15.09], [12.16, -5.54, 15.02], [1.86, -5.7, 14.84], [0.19, -2.8, 15.86], [5.21, -2.9, 15.68], [10.34, -2.65, 15.61], [2.54, -6.93, 15.65], [7.8, -6.85, 15.67], [12.75, -6.93, 15.58], [1.77, -2.75, 16.23], [6.68, -2.66, 16.29], [11.73, -2.43, 16.4], [4.04, -6.63, 16.2], [9.14, -6.69, 16.52], [14.09, -6.59, 16.4], [4.22, -3.45, 16.83], [9.24, -3.3, 16.61], [14.24, -2.95, 17.21], [6.56, -7.4, 16.56], [11.66, -7.56, 16.6], [1.62, -7.36, 16.91], [2.77, -3.08, 17.45], [7.82, -3.08, 17.36], [12.69, -2.88, 17.61], [5.15, -7.12, 17.29], [10.32, -7.29, 17.45], [0.16, -7.11, 17.56], [2.24, -4.38, 18.24], [7.41, -4.46, 18.11], [12.26, -4.36, 18.1], [4.73, -8.5, 18.02], [9.87, -8.7, 18.07], [14.5, -8.49, 18.16], [2.84, -1.82, 18.46], [7.91, -1.91, 18.48], [12.62, -1.82, 18.84], [5.28, -5.95, 18.4], [10.56, -6.26, 18.66], [0.24, -6.01, 18.74], [3.79, -0.71, 19.17], [8.86, -0.83, 19.2], [13.63, -0.68, 19.37], [6.31, -4.98, 19.18], [11.37, -5.0, 19.27], [1.24, -4.91, 19.38], [0.38, -3.7, 20.02], [5.55, -3.71, 19.82], [10.37, -3.89, 19.84], [2.92, -7.94, 19.8], [8.0, -8.05, 19.81], [12.73, -7.99, 20.07], [4.61, -1.4, 20.36], [9.7, -1.46, 20.41], [-0.24, -1.22, 20.48], [6.98, -5.78, 20.4], [12.32, -5.47, 20.5], [2.09, -5.58, 20.57], [13.38, -5.86, 11.73], [10.13, -6.96, 11.73], [0.73, -7.36, 11.83], [12.96, -2.78, 11.75], [7.38, -2.65, 11.79], [1.44, -2.45, 11.85], [2.67, -6.61, 1.05], [2.7, -2.49, 1.18], [5.65, -6.7, 1.18], [5.68, -2.46, 1.14], [8.68, -6.7, 1.1], [8.62, -2.46, 1.18], [11.58, -6.66, 1.19], [11.68, -2.51, 1.12], [14.67, -6.72, 1.2], [14.57, -2.41, 1.14], [2.68, -4.56, 3.32], [2.72, -0.35, 3.3], [5.71, -4.58, 3.32], [5.66, -0.34, 3.3], [8.64, -4.55, 3.27], [8.67, -0.35, 3.31], [11.64, -4.57, 3.31], [11.62, -0.34, 3.31], [14.61, -4.56, 3.36], [14.63, -0.34, 3.3], [2.7, -2.41, 5.47], [2.69, -6.69, 5.44], [5.69, -2.48, 5.47], [5.69, -6.65, 5.45], [8.68, -2.43, 5.41], [8.67, -6.66, 5.42], [11.64, -2.43, 5.42], [11.65, -6.65, 5.41], [14.62, -2.43, 5.44], [14.64, -6.66, 5.45], [2.66, -0.31, 7.54], [2.75, -4.54, 7.6], [5.68, -0.33, 7.63], [5.68, -4.6, 7.45], [8.65, -0.3, 7.51], [8.66, -4.52, 7.54], [11.74, -0.3, 7.5], [11.59, -4.51, 7.51], [14.66, -0.3, 7.59], [14.66, -4.53, 7.53], [2.75, -6.51, 9.73], [2.71, -2.49, 9.66], [5.69, -6.64, 9.62], [5.76, -2.24, 9.88], [8.69, -6.55, 9.72], [7.01, -4.36, 9.51], [11.74, -6.61, 9.79], [11.64, -2.36, 9.72], [14.61, -6.62, 9.69], [14.69, -2.41, 9.8], [8.68, -2.37, 9.68], [4.03, -0.23, 9.61], [1.3, -0.34, 9.68], [4.42, -4.42, 9.56], [2.91, -6.2, 12.24]], "top_of_the_easiest_route_A": [[3.82, -7.45, 23.64], [3.66, -2.78, 23.63], [6.61, -6.88, 23.72], [6.68, -3.21, 23.64], [9.74, -7.26, 23.38], [9.58, -2.79, 23.76], [12.68, -7.21, 23.81], [12.56, -3.02, 23.34], [0.52, -7.18, 23.4], [0.78, -3.08, 23.68], [0.29, -2.57, 21.15], [5.18, -2.75, 21.06], [10.23, -2.83, 21.06], [2.67, -6.99, 21.08], [7.71, -7.05, 21.05], [12.63, -6.87, 21.21], [1.59, -2.43, 22.08], [6.38, -2.33, 22.07], [11.56, -2.48, 21.91], [3.97, -6.7, 22.0], [8.97, -6.5, 21.9], [13.91, -6.81, 22.22], [4.13, -3.53, 22.04], [9.16, -3.43, 22.13], [14.15, -3.05, 22.34], [6.81, -7.83, 22.19], [11.47, -7.27, 22.32], [1.57, -7.72, 22.04], [2.06, -0.82, 23.58], [2.19, -5.2, 23.88], [5.43, -0.89, 23.56], [4.87, -5.05, 23.5], [8.08, -0.75, 23.67], [8.36, -5.07, 23.51], [11.22, -0.86, 23.61], [11.17, -5.09, 23.8], [14.09, -0.95, 23.8], [14.11, -5.05, 23.71], [4.27, -4.54, 1.31], [4.17, -0.37, 1.16], [7.14, -4.58, 1.16], [7.13, -0.35, 1.25], [10.06, -4.55, 1.24], [10.15, -0.37, 1.19], [13.18, -4.6, 1.29], [13.05, -0.31, 1.27], [1.1, -4.52, 1.32], [1.27, -0.36, 1.26], [4.19, -2.46, 3.31], [4.15, -6.66, 3.3], [7.12, -2.44, 3.3], [7.17, -6.69, 3.29], [10.16, -2.46, 3.26], [10.1, -6.66, 3.29], [13.11, -2.44, 3.3], [13.13, -6.67, 3.28], [1.18, -2.44, 3.3], [1.23, -6.67, 3.31], [4.22, -0.33, 5.44], [4.13, -4.54, 5.41], [7.12, -0.32, 5.42], [7.17, -4.54, 5.41], [10.14, -0.31, 5.41], [10.16, -4.53, 5.33], [13.14, -0.31, 5.37], [13.09, -4.54, 5.43], [1.15, -0.33, 5.39], [1.24, -4.53, 5.48], [4.16, -6.63, 7.53], [4.14, -2.39, 7.5], [7.19, -6.64, 7.5], [7.14, -2.39, 7.48], [10.2, -6.64, 7.5], [10.15, -2.36, 7.49], [13.1, -6.61, 7.45], [13.11, -2.41, 7.56], [1.16, -6.58, 7.55], [1.14, -2.43, 7.5], [4.86, -7.24, 11.88], [3.9, -2.45, 11.68], [7.24, -5.83, 11.49], [10.01, -1.71, 11.59], [10.19, -4.45, 9.67], [10.24, -0.18, 9.42], [13.05, -4.43, 9.45], [13.12, -0.36, 9.67], [0.96, -4.6, 9.69], [7.52, -0.06, 9.67], [1.15, -3.71, 12.92], [7.46, -4.32, 12.74], [12.64, -4.46, 12.67], [4.79, -8.43, 13.14], [10.1, -8.51, 12.62], [0.4, -0.49, 12.82], [2.95, -1.86, 13.07], [8.64, -1.95, 13.0], [13.07, -1.84, 13.19], [5.96, -6.15, 12.87], [10.38, -5.82, 13.09], [0.0, -6.09, 12.98], [3.73, -0.79, 14.03], [9.15, -0.64, 13.84], [14.06, -0.82, 13.88], [6.48, -4.97, 13.87], [11.45, -4.86, 13.77], [0.78, -4.92, 13.9], [-0.14, -4.19, 15.03], [5.36, -3.97, 14.46], [10.74, -3.54, 14.36], [2.64, -8.24, 14.69], [8.05, -8.02, 14.37], [13.22, -7.96, 14.37], [4.58, -1.55, 15.17], [9.99, -1.15, 15.11], [-0.13, -1.48, 15.17], [7.37, -5.55, 15.07], [12.2, -5.6, 14.99], [1.96, -5.68, 14.78], [0.25, -2.87, 15.88], [5.25, -2.91, 15.71], [10.47, -2.61, 15.65], [2.58, -6.92, 15.63], [7.81, -7.0, 15.63], [12.81, -6.96, 15.58], [1.83, -2.81, 16.22], [6.75, -2.68, 16.26], [11.85, -2.42, 16.45], [4.1, -6.65, 16.16], [9.19, -6.82, 16.43], [14.14, -6.6, 16.41], [4.29, -3.46, 16.89], [9.31, -3.23, 16.61], [14.34, -2.98, 17.25], [6.6, -7.52, 16.56], [11.73, -7.59, 16.61], [1.68, -7.27, 16.92], [2.82, -3.09, 17.46], [7.88, -3.06, 17.36], [12.79, -2.9, 17.67], [5.19, -7.14, 17.28], [10.36, -7.32, 17.42], [0.21, -7.09, 17.57], [2.28, -4.37, 18.28], [7.48, -4.42, 18.13], [12.33, -4.36, 18.14], [4.75, -8.49, 18.04], [9.94, -8.7, 18.11], [14.57, -8.48, 18.18], [2.86, -1.81, 18.44], [7.93, -1.87, 18.46], [12.71, -1.83, 18.88], [5.37, -5.94, 18.34], [10.56, -6.21, 18.59], [0.25, -5.99, 18.75], [3.79, -0.7, 19.17], [8.89, -0.81, 19.2], [13.69, -0.66, 19.38], [6.35, -4.96, 19.17], [11.37, -5.0, 19.26], [1.25, -4.9, 19.39], [0.38, -3.69, 20.01], [5.57, -3.71, 19.81], [10.38, -3.87, 19.82], [2.91, -7.94, 19.8], [8.02, -8.03, 19.8], [12.75, -7.97, 20.06], [4.61, -1.4, 20.37], [9.69, -1.46, 20.43], [-0.21, -1.19, 20.51], [6.99, -5.77, 20.4], [12.28, -5.48, 20.51], [2.08, -5.57, 20.59], [13.49, -5.8, 11.74], [10.2, -6.86, 11.7], [0.73, -7.44, 11.77], [12.9, -2.77, 11.74], [7.48, -2.79, 11.81], [1.19, -2.22, 11.95], [2.67, -6.61, 1.05], [2.69, -2.49, 1.18], [5.65, -6.7, 1.18], [5.67, -2.46, 1.14], [8.67, -6.7, 1.1], [8.61, -2.45, 1.18], [11.58, -6.66, 1.18], [11.67, -2.51, 1.11], [14.67, -6.72, 1.19], [14.57, -2.41, 1.14], [2.67, -4.55, 3.34], [2.71, -0.35, 3.31], [5.68, -4.58, 3.34], [5.64, -0.34, 3.31], [8.62, -4.55, 3.28], [8.65, -0.35, 3.31], [11.63, -4.57, 3.29], [11.6, -0.33, 3.3], [14.62, -4.56, 3.37], [14.62, -0.34, 3.29], [2.67, -2.4, 5.44], [2.68, -6.68, 5.44], [5.66, -2.45, 5.45], [5.66, -6.66, 5.44], [8.65, -2.43, 5.4], [8.65, -6.64, 5.41], [11.63, -2.42, 5.4], [11.63, -6.65, 5.38], [14.6, -2.43, 5.42], [14.63, -6.64, 5.41], [2.61, -0.24, 7.52], [2.73, -4.51, 7.71], [5.62, -0.33, 7.76], [5.66, -4.57, 7.52], [8.64, -0.28, 7.49], [8.7, -4.52, 7.47], [11.7, -0.3, 7.47], [11.57, -4.5, 7.49], [14.63, -0.29, 7.58], [14.6, -4.52, 7.52], [2.67, -6.63, 9.64], [2.51, -2.63, 9.71], [5.68, -6.72, 9.61], [8.76, -6.48, 9.68], [7.23, -4.43, 9.47], [11.76, -6.59, 9.74], [11.53, -2.35, 9.76], [14.5, -6.66, 9.68], [14.57, -2.43, 9.78], [8.6, -2.34, 9.63], [3.82, -0.38, 9.71], [1.29, -0.43, 9.67], [5.83, -1.18, 10.86], [5.23, -3.15, 9.69], [2.9, -6.11, 12.11]]}, "notes_on_the_results": {"doubts": ["For Cl in place of Ru, with one Ru vacancy, at the interface: in this narrow cell it can travel through its periodic image, by a closed row of displaced atoms or by leaving a part of itself behind, which is no lone defect's route. Such forms, and the hops whose proposed paths do so, were set aside. ", "For Cl in place of Ru, with one Ru vacancy, at the interface: the host can rebuild around it into a structure that is 0.30 eV lower in r²SCAN, at the relaxations' settings. That was set aside, so its forms here are only metastable, and a route through rebuilt ones might have a lower top.", "For Cl in place of Ru, with one Ru vacancy, at the interface: in r²SCAN, the cell without the defect is magnetic, which may be an artefact.", "For Cl in place of Ru, with one Ru vacancy, at the interface: the final single point at its lowest form is magnetic, which lowers it by 0.09 eV in r²SCAN, and it wasn't relaxed in that state.", "For Cl in place of Ru, with one Ru vacancy, at the interface: the final single point at its highest point along [1-10] is magnetic, which lowers it by 0.08 eV in r²SCAN, and it wasn't relaxed in that state.", "The migration barrier in the easiest direction may be too high, as a route that might be lower wasn't finished."]}, "run_times": ["search for forms and paths on the learned potential PET-MAD, 2 runs (233 atoms): 7,035 to 16,608 s each on 16 vCPUs (AMD EPYC).", "r²SCAN relaxations of forms, paths and saddles in the DFT code, 30 runs (233 atoms): 12 to 353 s each on one H100.", "force constants on the learned potential PET-MAD, from which DFT's optimiser starts, 17 runs (233 atoms): 73 to 1,171 s each on 8 vCPUs (AMD EPYC, AMD EPYC 9755, Intel Xeon).", "search for forms and paths on the learned potential PET-MAD, 32 runs (127 to 233 atoms): 2 to 7,108 s each on 8 vCPUs (AMD EPYC, Intel Xeon).", "r²SCAN single point, with a search for lower electronic states, in the DFT code, 14 runs (127 to 432 atoms): 38 to 226 s each on one H100.", "PBEsol stresses of the perfect crystal, for its lattice, in the DFT code (2 atoms): 5 s on 16 vCPUs (AMD EPYC).", "PBEsol single point, with a search for lower electronic states, in the DFT code, 6 runs (127 to 234 atoms): 25 to 38 s each on one H100.", "RPBE stresses of the perfect crystal, for its lattice, in the DFT code (2 atoms): 5 s on 16 vCPUs (AMD EPYC).", "RPBE single point, with a search for lower electronic states, in the DFT code, 6 runs (127 to 234 atoms): 24 to 81 s each on one H100.", "r²SCAN relaxations of forms, paths and saddles in the DFT code, 6 runs (127 atoms): 366 to 1,161 s each on 8 vCPUs (AMD EPYC, AMD EPYC 9755, Intel Xeon).", "r²SCAN single point, with a search for lower electronic states, in the DFT code (128 atoms): 397 s on 16 vCPUs (AMD EPYC).", "PBEsol single point, with a search for lower electronic states, in the DFT code (128 atoms): 121 s on 16 vCPUs (AMD EPYC).", "RPBE single point, with a search for lower electronic states, in the DFT code (128 atoms): 146 s on 16 vCPUs (AMD EPYC).", "r²SCAN relaxation (127 atoms): 116 s on 8 vCPUs (Intel Xeon).", "r²SCAN single point, with a search for lower electronic states, in the DFT code (128 atoms): 28 s on one H200.", "r²SCAN relaxation (431 atoms): 17 s on one H100."]}